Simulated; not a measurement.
{"formula": "Be2Te7Cl6", "space_group": "Pnnm", "property": "point defect", "of": {"defect": "S on Cl's site", "site": ["Cl", "8h", 0.143, 0.1508, 0.1453]}, "method": {"name": "HSE06 supercell at one k-point, with the atoms held where r²SCAN+rVV10 left them after a search in PBEsol, and corrected for its size", "program": "VASP 6.6.1, with our DFT code for the band gap and the permittivities, and pydefect 0.10.1 for the correction", "known_error": "Only two deep acceptors' levels were checked, which were 0.06 and 0.13 eV deeper than measured; it binds localised holes less deeply than our study in r²SCAN, by up to 2 eV in the widest gaps."}, "notes": ["Only the nearest neighbours are listed, so longer bonds may be left out.", "The remaining notes are on the crystal's structure and ground state.", "The gap in r²SCAN+rVV10 is typically 20 to 30% too narrow, by our tests.", "With spin–orbit coupling a gap in r²SCAN+rVV10 is usually too narrow, so it needn't be nearer the real one than the gap without."], "caution": "The crystal's structure or ground state is in some doubt; see the notes after the results.", "values": {"host_band_gap_eV": 1.8, "stable_charges": [1, -1], "further_charges_may_be_stable": true, "transition_levels": [{"charges": "+1/-1", "above_valence_band_eV": 0.49, "below_conduction_band_eV": 1.31}]}, "structure": {"cell": {"a": 5.427, "b": 9.772, "c": 16.58}, "sites": [["Be", "4e", 0, 0, 0.0803], ["Te", "2c", 0, 0.5, 0], ["Te", "4f", 0, 0.5, 0.2408], ["Te", "8h", 0.1689, 0.1105, 0.3699], ["Cl", "4g", 0.2437, 0.9136, 0], ["Cl", "8h", 0.143, 0.1508, 0.1453]], "relaxed_in": "r²SCAN+rVV10", "starting_structure": "a measured one from the Crystallography Open Database"}, "ground_state": {"method": "r²SCAN+rVV10", "program": "our DFT code", "energy_above_hull_meV_per_atom": 0, "magnetic_order": "none"}, "notes_on_the_results": {"notes": ["Charges from +1 to −1 were calculated, in a supercell of 60 atoms whose images lie 10.9 Å apart. There, at one mean-value k-point, away from Γ, VASP relaxed eleven defect structures with PBEsol, and then, with r²SCAN+rVV10, the best at each charge that the defect held. A relaxation stops, often at its first step in the second functional, once it is predicted to gain under 4 meV more in the first or 8 meV in the second, and that gain is counted. One that runs out of steps may have up to 50 meV left. The size correction (after Kumagai and Oba) uses a static permittivity taken as 10.2 to 19.2 by axis. In our DFT code's perturbation theory with r²SCAN a polar vibration is too near zero in frequency to fix the permittivity, and that vibration is taken as real and very soft. Of two sites it is on the one that is lowest at a charge of −1, by 0.71 eV in PBEsol. Its other charges were started only there, and on another site its levels may differ.", "VASP then ran HSE06 on four of the defect's structures and on the perfect cell, with the atoms held. Those are the states that were stable in r²SCAN or might become so, and the hybrid hasn't tested any other charge. The valence-band top is the perfect cell's highest level, moved by r²SCAN's step from its k-point to the true top, and the gap of 1.8 eV is HSE06's by our DFT code. These values leave out spin–orbit coupling, which narrows the ground state's gap by 0.16 eV.", "As the Fermi level rises through the gap, the defect's charge goes from +1 to −1. (+1/−1) lies 0.49 eV above the valence-band top and 1.31 eV below the conduction-band bottom. It takes more than one electron at once, but there the charge 0 lies 0.03 eV higher, so near that a negative U isn't shown.", "Counting from the valence-band top, the study from r²SCAN+rVV10's energies, in the same gap, has (+1/0) at 0.42 eV; (0/−1) at 0.57 eV. That study's energy at a charge of 0 isn't plain r²SCAN's, whose self-interaction tends to spread a carrier. The trapped hole's energy is taken from its orbital, as calculated in the same structure without that carrier.", "At a charge of −1, it has 1 Be at 2.06 Å and 1 Te at 2.46 Å, where Cl had 1 Be at 1.98 Å. At a charge of +1, it has 1 Be at 2.17 Å and 1 Te at 2.29 Å, where Cl had 1 Be at 1.98 Å, and lies 1.3 Å off the site, and one Te atom has moved 0.9 Å off its site.", "With self-interaction taken out, the study in r²SCAN traps a hole 0.57 eV from the valence-band top, at a charge of 0. Methods can differ by half an eV or more on such a carrier, even on one structure.", "The remaining notes are on the crystal's structure and ground state.", "The ground state's band edges weren't searched for again with spin–orbit coupling, so its gap with that may be too wide."]}, "run_times": {"this_property": ["Our DFT code, r²SCAN single point (30 atoms, 12 k-points): 20 s on 4 vCPUs (AMD EPYC).", "Our DFT code, r²SCAN single point (30 atoms, 48 k-points): 16 s on 16 vCPUs (AMD EPYC).", "Our DFT code, r²SCAN single point with band energies, 5 runs (30 atoms): from 13 s (12 k-points, bands at 15 k-points) to 25 s (12 k-points, bands at 28 k-points) on 16 vCPUs, summing to 1.8 min.", "Our DFT code, HSE06 single point with band energies (30 atoms, 8 k-points, bands at 3 k-points): 3.0 min on 32 vCPUs (Intel Xeon).", "Our DFT code, r²SCAN DFPT Γ-point phonons, permittivity and Born charges with their ground state (30 atoms, 24 k-points, further k-points of its own for the field's response): 2.6 min on 16 vCPUs (AMD EPYC).", "Our DFT code, r²SCAN DFPT Γ-point phonons with their ground state (30 atoms, 72 k-points): 9.0 min on 16 vCPUs (Intel Xeon).", "pydefect, finite-size charge corrections, 34 runs: 2 to 6 s each on 4 vCPUs (Intel Xeon), summing to 1.7 min.", "Its runs, timed or not, include those on the perfect crystal, and the semilocal search for the defect's structures."]}}